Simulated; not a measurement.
{"title": "Diffusion of Cu through TiSi, by Ti vacancies", "series": ["Cu in silicides, on a metal's site", "Guests in TiSi, on the Ti site"], "method": "Plane-wave PAW DFT in our DFT code, in a neutral periodic cell of the ideal crystal, of fixed size, at 0 K, with no zero-point energy or spin–orbit coupling. The learned potential PET-MAD-S 1.6 proposed starting structures, and gives none of the values. r²SCAN relaxed them with quicker settings: a 2×2×2 k-mesh, a smearing of 0.2 eV, coarser grids, larger cores for a host's late metals, and plane waves that fade out around 390 eV. r²SCAN's energies are single points at those structures, on a 6×6×5 mesh (interpolated from a coarser one) with that cutoff at 450 eV and a search for lower electronic and magnetic states, and are extrapolated from a smearing of 0.1 eV to none. PBEsol, RPBE and optB86b-vdW gave single points on the coarse mesh, with spin only where r²SCAN has moments and with those structures stretched to each one's own lattice, and take r²SCAN's correction for the mesh.", "search": "The potential found 21 forms and tried 108 paths between them. r²SCAN then made 15 relaxations, screened the saddles that could matter by single points, and made 12 climbing-image elastic bands, from bent starts. No saddle's vibrations were calculated. The search allows one vacancy, within 5.8 Å of the guest, and at most one host atom on a wrong site, so it leaves out clusters of vacancies. This is diffusion through the perfect lattice, while in a real film grain boundaries are often much faster.", "definitions": "The migration barrier is the highest saddle of the lowest path found on which the guest can travel without end, over the defect's lowest form. The pair has to travel as a whole, so the vacancy must also get round the guest, or leave it and come back. A binding energy is positive where the two attract. The activation energies are the highest saddle over the lone guest on its site, with and without the cost of making the vacancy, and hold at low temperature while few guests are paired. But where a vacancy costs less than the binding energy, most guests on these sites are paired in equilibrium, so the one with equilibrium vacancies counts from the pair, and equals the migration barrier. Clusters aren't allowed for. A guest that prefers another sort of site has to pay that difference too. A removed host atom goes to a reservoir at either of two limits. Each is where the host meets that pure element (hexagonal close-packed Ti; diamond-cubic Si) or, if that comes first, where the other element's vacancies cost nothing. Each method has its own limits, which are named as in r²SCAN. These are outer bounds, which ignore antisites, the host's other compounds and any that the guest would form. A relaxation volume is by how much the defect would swell the crystal at a fixed shape (which the bulk modulus also assumes), and directions are on the conventional cell's three axes.", "known_errors": "Against measurements, the main method's activation energies with equilibrium vacancies, taken at a pure element's chemical potential or midway between the two and not at these records' narrower limits, were 51% off on average (2.25 eV, and at worst 101% too high, for Mo in MoSi₂) for 10 cases in TiC, ZrC, NbC, NiAl, MoSi₂, TiSi₂, CoSi₂ and TiN, and 9 were too high. That misses our mark for the values. The other functionals erred alike. The cell's size and the search's limits explain a part. The rest, which wasn't tested, is probably that real samples are off stoichiometry, and diffuse by clusters of defects or along boundaries. So diffusion in a real film may be many decades faster. The barrier wasn't checked apart from the other terms. In tests, a final mesh 1.6 times as dense moved 9 barriers by 0.01 eV on average (0.4% of their size, and 0.03 eV at most), and 21 vacancies' formation energies by 0.03 eV on average (1.4% of their size, and 0.13 eV at most). Cells of twice the size moved 14 barriers by 0.09 eV on average (3.0% of their size, and 0.39 eV at most), and 12 vacancies' formation energies by 0.07 eV on average (2.3% of their size, and 0.29 eV at most). VASP in our DFT code's place moved 7 barriers by 0.01 eV on average (0.3% of their size, and 0.02 eV at most), and 4 vacancies' formation energies by 0.01 eV on average (0.3% of their size, and 0.02 eV at most). The search can miss a lower path or form. Of 53 routes that a test searched again, twice as hard and with other potentials, 4 ended with a saddle or a resting form over 0.1 eV lower, and 2 with one that much higher, by up to 23% of the barrier. Binding energies are less sure in proportion. The denser mesh moved 7 of them by 0.03 eV on average (9% of their size, and 0.06 eV at most), and the larger cells moved 10 by 0.04 eV (10%, and 0.14 eV at most).", "host": {"name": "TiSi", "structure": "FeB type", "space_group": "Pnma (62)", "r²SCAN lattice constants, Å": [6.507, 3.631, 4.99], "r²SCAN bulk modulus, GPa": 155, "supercell": "96 sites, at least 11.91 Å from their images", "formation energy, eV per atom": {"r²SCAN": -0.81, "PBEsol": -0.85, "RPBE": -0.74, "optB86b-vdW": -0.77}, "r²SCAN mean Bader charges, e": {"Ti": 1.26, "Si": -1.26}, "r²SCAN chemical potentials, in eV from the pure elements'": {"Ti-rich": {"Ti": 0.0, "Si": -1.61}, "Si-rich": {"Ti": -1.61, "Si": 0.0}}}, "values": {"migration barrier, eV": {"r²SCAN": 3.15, "PBEsol": 3.16, "RPBE": 2.93, "optB86b-vdW": 3.05}, "vacancy's formation energy, eV": {"against pure Ti": {"r²SCAN": 3.43, "PBEsol": 3.44, "RPBE": 3.09, "optB86b-vdW": 3.26}, "Ti-rich": {"r²SCAN": 3.43, "PBEsol": 3.44, "RPBE": 3.09, "optB86b-vdW": 3.26}, "Si-rich": {"r²SCAN": 1.82, "PBEsol": 1.74, "RPBE": 1.61, "optB86b-vdW": 1.71}}, "activation energy with equilibrium vacancies, eV": {"Ti-rich": {"r²SCAN": 6.28, "PBEsol": 6.35, "RPBE": 5.78, "optB86b-vdW": 6.05}, "Si-rich": {"r²SCAN": 4.67, "PBEsol": 4.64, "RPBE": 4.3, "optB86b-vdW": 4.51}}, "binding energy of the lowest pair, eV": {"r²SCAN": 0.3, "PBEsol": 0.25, "RPBE": 0.24, "optB86b-vdW": 0.26}, "activation energy at a fixed concentration of vacancies, eV": {"r²SCAN": 2.85, "PBEsol": 2.91, "RPBE": 2.69, "optB86b-vdW": 2.79}, "r²SCAN binding energy of a pair 4.99 Å apart, partly with the quicker settings, eV": 0.05, "the path's highest hop that moves the guest": {"in which": "the guest moves 3.49 Å", "its top over the lowest pair, eV": {"r²SCAN": 1.11, "PBEsol": 1.22, "RPBE": 1.06, "optB86b-vdW": 1.09}}, "directions": "That barrier is for travel along [0 1 0] or any equivalent. A vacancy that goes further than 5.8 Å from the guest wasn't tried, and might open more directions at that barrier.", "migration barrier in all three dimensions (an upper bound), eV": {"r²SCAN": 3.64, "PBEsol": 3.67, "RPBE": 3.38, "optB86b-vdW": 3.55}, "agreement": "r²SCAN, PBEsol, RPBE and optB86b-vdW put the migration barrier from 2.93 to 3.16 eV, a spread of 7% of r²SCAN's value."}, "rates": {"about": "Each is log₁₀ of a rate in s⁻¹, as ν exp(−E/kT) with that functional's energy. ν is 5.4 THz, the frequency in a sine-shaped well of the limiting hop's r²SCAN height, length and mass. That leaves out the entropy and the number of equivalent hops, which can add two or more decades, and an error of 0.1 eV is 0.75 decades at 400 °C.", "one pair's passages over the highest saddle": {"100 °C": {"r²SCAN": -29.9, "PBEsol": -29.9, "RPBE": -26.8, "optB86b-vdW": -28.4}, "400 °C": {"r²SCAN": -10.9, "PBEsol": -10.9, "RPBE": -9.2, "optB86b-vdW": -10.1}, "800 °C": {"r²SCAN": -2.1, "PBEsol": -2.1, "RPBE": -1.0, "optB86b-vdW": -1.6}}}, "the lowest form, in r²SCAN": {"form": "The guest is on a site of Ti, 0.13 Å from its centre. Empty site: Ti (3.1 Å from the guest).", "guest's nearest atoms' distances, Å": {"Si": [2.43, 2.54, 2.54, 2.58, 2.6, 2.78, 2.8], "Ti": [3.13, 3.15]}, "guest's Bader charge, e": 0.08, "guest's Bader volume, Å³": 13.3, "guest's moment, μB": 0.0, "relaxation volume, Å³": -3.1, "atoms around the guest (x y z from it, Å)": "Si -0.89 0.04 -2.27; Si -1.36 1.78 1.19; Si -1.33 -1.80 1.21; Si 1.86 1.78 0.17; Si 1.85 -1.81 0.19; Si 2.48 -0.01 -1.27; Si -0.78 0.00 2.69; Ti -2.25 -1.84 -1.17; Ti 1.01 -1.80 -2.38; Ti 1.05 1.82 -2.40; Ti 1.02 1.80 2.60; Ti 1.02 -1.83 2.61; Ti -3.22 -0.04 1.36"}, "the highest saddle, in r²SCAN": {"on a hop in which": "an atom of Ti moves 3.27 Å", "that atom's nearest atoms' distances, Å": {"Si": [2.33, 2.34, 2.79, 2.95], "Ti": [2.84], "Cu": [2.9]}, "guest's nearest atoms' distances, Å": {"Si": [2.45, 2.49, 2.54, 2.58, 2.71, 2.78, 2.82], "Ti": [2.9, 3.1]}, "guest's Bader charge, e": 0.05, "guest's Bader volume, Å³": 13.0, "guest's moment, μB": 0.0, "relaxation volume, Å³": 3.3, "atoms around the guest (x y z from it, Å)": "Si -1.34 -1.73 1.10; Si -0.84 0.20 -2.33; Si 1.87 -1.72 0.04; Si 1.69 1.95 0.00; Si -1.45 1.81 1.40; Si -0.78 0.00 2.66; Si 2.46 0.10 -1.38; Ti -0.92 2.66 -0.69; Ti -2.22 -1.73 -1.31; Ti 1.04 -1.75 2.47; Ti 1.02 -1.70 -2.52; Ti 0.99 1.87 2.47; Ti 1.07 1.93 -2.59; Ti -3.23 0.03 1.22"}, "path": {"about": "Energies here are r²SCAN's with the quicker settings, over form A, which is the lowest with the final ones. These hops can be repeated without end, and each round advances the guest by 1.82 Å along [0 1 0] on average.", "forms": {"A": {"energy, eV": 0.0, "form": "The guest is on a site of Ti, 0.13 Å from its centre. Empty site: Ti (3.1 Å from the guest)."}, "B": {"energy, eV": 0.34, "form": "The guest is on a site of Ti, 0.19 Å from its centre. Empty site: Ti (3.6 Å from the guest)."}}, "hops": [{"from": "A", "to": "B", "in which": "an atom of Ti moves 3.27 Å", "top, eV": 3.14}, {"from": "B", "to": "B", "in which": "the guest moves 3.49 Å", "top, eV": 1.11}, {"from": "B", "to": "A", "in which": "an atom of Ti moves 3.27 Å", "top, eV": 3.14}, {"from": "A", "to": "A", "in which": "the guest moves 2.99 Å", "top, eV": 0.35}]}, "run_times": ["r²SCAN relaxation of the perfect supercell, in our DFT code (96 atoms): 67 s on 16 vCPUs (AMD EPYC).", "r²SCAN single points at the full cutoff, on the fine mesh with a search for lower electronic states, and on the coarse mesh, in our DFT code, 10 runs (95 to 96 atoms): 26 to 35 s each on one H100.", "single points in PBEsol, RPBE, optB86b-vdW, in our DFT code, 4 runs (95 to 96 atoms): 10 to 36 s each on one H100.", "relaxations of a reference crystal or molecule in each functional, in our DFT code, 8 runs (1 to 8 atoms): 6 to 63 s each on 8 vCPUs (AMD EPYC).", "a search for forms and paths with the learned potential PET-MAD-S 1.6, which only proposes structures (95 atoms): 1,193 s on 8 vCPUs (AMD EPYC).", "a stretch of the search for the lowest path, which is many r²SCAN relaxations and elastic bands, in our DFT code (95 atoms): 196 s on one H100.", "a search for single sites' forms with the learned potential PET-MAD-S 1.6, which only proposes structures, 2 runs (95 to 96 atoms): 103 to 288 s each on 4 vCPUs (AMD EPYC, Intel Xeon).", "r²SCAN relaxations of one site, in our DFT code, 2 runs (95 to 96 atoms): 58 to 77 s each on 8 vCPUs (AMD EPYC)."]}